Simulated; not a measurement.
{"formula": "Cu3Mo2O10", "space_group": "P2_1/c", "property": "magnetic ground state among collinear orders", "method": {"name": "r²SCAN", "program": "dft", "known_error": "On insulators without a U in our tests, it told rightly whether a magnet has a net moment or is an antiferromagnet in 124 of 135, missed measured ordered moments by 0.4 μB on average, and gave an order to 9 of 22 that really have none. Its competing phases and elements may have used one too. Put on one zero, their energies agreed within 0.13 meV per atom in nine of ten, but about one magnetic run in fifty ended in another state."}, "notes": ["The moments are spins alone, and a site's is that within a sphere whose radius is about 0.4 of its atom's shortest bond.", "A label such as Cu1 counts that element's sites, in the structure's order."], "caution": "Some of these results are doubtful; see the notes after them.", "values": {"magnetic_order": "ferromagnetic", "kind_of_order_is_decided_in_this_method": false, "net_moment_μB_per_formula_unit": 1.0, "magnetisation_T": 0.056, "site_moments_μB": {"Cu1": 0.06, "Cu2": 0.3, "O3": 0.1}, "list_of_orders": [{"order": "spins opposed in none of the Cu2–Cu2 pairs at 2.89 Å, all at 3.81 Å, none at 5.65 Å and half at 6.18 Å", "energy_meV_per_magnetic_atom": -0.3}, {"order": "parallel spins", "energy_meV_per_magnetic_atom": 0}, {"order": "spins opposed in none of the Cu2–Cu2 pairs at 2.89 Å, none at 3.81 Å, none at 5.65 Å and all at 6.18 Å", "energy_meV_per_magnetic_atom": 0.4}, {"order": "spins opposed in none of the Cu2–Cu2 pairs at 2.89 Å, none at 3.81 Å, all at 5.65 Å and half at 6.18 Å", "energy_meV_per_magnetic_atom": 7.5}, {"order": "spins opposed in all of the Cu2–Cu2 pairs at 2.89 Å, all at 3.81 Å, all at 5.65 Å and half at 6.18 Å", "energy_meV_per_magnetic_atom": 66}]}, "structure": {"cell": {"a": 5.393, "b": 13.6, "c": 7.559, "beta": 131.73}, "sites": [["Cu", "2a", 0, 0, 0], ["Cu", "4e", 0.3392, 0.0702, 0.5388], ["Mo", "4e", 0.4766, 0.6535, 0.4266], ["O", "4e", 0.0961, 0.6141, 0.1485], ["O", "4e", 0.1831, 0.1229, 0.056], ["O", "4e", 0.2476, 0.5181, 0.8154], ["O", "4e", 0.4696, 0.0928, 0.8413], ["O", "4e", 0.4779, 0.7213, 0.9566]], "relaxed_in": "r²SCAN", "starting_structure": "a calculated one from the Alexandria database"}, "ground_state": {"method": "r²SCAN", "program": "dft", "energy_above_hull_meV_per_atom": 65}, "notes_on_the_results": {"notes": ["By their coarse meshes of k-points, the list's energies can be several meV off.", "The magnetic order is undecided, since the lowest states are too close to rank with confidence. One of them has opposed spins and no net moment, and the values are for another.", "No state is clearly lower than this one, of those found from 16 collinear starts. The list's distances and energies, per magnetic atom, are from rougher runs with fewer k-points, on the structure relaxed from parallel spins. With the full k-points, and relaxed only where that promised a gain, the best other state lies 0.3 meV per magnetic atom lower. That is so slight that parallel spins are shown by convention. The gap depends on the order: in r²SCAN and on the same k-points, another state, with opposed spins and no net moment, has a gap that is 0.15 eV wider. The list leaves out further states, from +8.3 up. In the list, the state at +66 is a metal. The atoms that count as magnetic here are 2/3 of the Cu.", "In r²SCAN, a gap as narrow as this crystal's is often half the real one, or less."]}}